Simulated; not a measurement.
{"series": "Capture at the levels of Ni_i in wurtzite GaN", "what_changes": "the charge", "about": "These values are gathered from the members' own records, and the series may have further members that aren't given here. A pair of members is compared in the methods that have both. The methods disagree on it if two put it in opposite orders, each by more than any stated margin, and it's otherwise too close to tell if one is within that margin. Signs are counted likewise. A percentage is null where the mean size is within the margin. Agreement between methods doesn't show that they're right.", "quantities": [{"quantity": "the level above the valence band, in eV", "methods_and_checks": ["DFT, in supercells of 120 to 224 sites, with the screened hybrid HSE06, r²SCAN with 1/ε∞ of exact exchange (DD-r²SCAN), the middle-range hybrid HISS and plain r²SCAN. Each has its own band edges and its own curves, along the line between the two charges' minima. A small v is a vacancy. HSE06's levels passed their lab check, missing 55 measured ones, mostly in Si, Ge and GaN, by 0.13 eV on average (10% of the gap), while HISS's and r²SCAN's failed it. HSE06's differences within a host missed by 0.14 eV, nearly their own mean size, its only three in oxides were about 0.4 eV too shallow, and no gate oxide or silicon nitride was checked."], "members": [{"member": "(+2/+1)", "HSE06": 1.28, "DD-r²SCAN": 1.7, "HISS": 1.51}, {"member": "(+1/0)", "HSE06": 2.38, "DD-r²SCAN": 2.65, "HISS": 2.9, "r²SCAN": 1.47}], "agreement": {"margin": 0.03, "all methods": {"on_each_member's_sign": {"disagree": 0}, "on_each_pair's_order": {"disagree": 0}}, "DD-r²SCAN against HSE06": {"on_each_member's_sign": {"disagree": 0}, "on_each_pair's_order": {"disagree": 0}, "mean_difference": 0.345, "mean_absolute_difference_as_percent_of_the_mean_size": 18.9, "mean_absolute_difference_in_changes_between_members_as_percent_of_their_mean_size": 13.6}, "HISS against HSE06": {"on_each_member's_sign": {"disagree": 0}, "on_each_pair's_order": {"disagree": 0}, "mean_difference": 0.375, "mean_absolute_difference_as_percent_of_the_mean_size": 20.5, "mean_absolute_difference_in_changes_between_members_as_percent_of_their_mean_size": 26.4}}}, {"quantity": "the mean of the two charges' relaxation energies, in eV", "methods_and_checks": ["DFT, in supercells of 120 to 224 sites, with the screened hybrid HSE06, r²SCAN with 1/ε∞ of exact exchange (DD-r²SCAN), the middle-range hybrid HISS and plain r²SCAN. Each has its own band edges and its own curves, along the line between the two charges' minima. A small v is a vacancy. These missed their lab check: 20 in HSE06, mostly in GaN, were too large by 0.17 eV on average (53% of their mean), as an offset and not a factor, though changes within a host were good to 28%."], "members": [{"member": "(+2/+1)", "HSE06": 0.93, "DD-r²SCAN": 1.04, "HISS": 0.98}, {"member": "(+1/0)", "HSE06": 0.82, "DD-r²SCAN": 0.85, "HISS": 0.93, "r²SCAN": 0.68}], "agreement": {"margin": 0.03, "all methods": {"on_each_member's_sign": {"disagree": 0}, "on_each_pair's_order": {"disagree": 0}}, "DD-r²SCAN against HSE06": {"on_each_member's_sign": {"disagree": 0}, "on_each_pair's_order": {"disagree": 0}, "mean_difference": 0.07, "mean_absolute_difference_as_percent_of_the_mean_size": 8.0, "mean_absolute_difference_in_changes_between_members_as_percent_of_their_mean_size": 72.7}, "HISS against HSE06": {"on_each_member's_sign": {"disagree": 0}, "on_each_pair's_order": {"disagree": 0}, "mean_difference": 0.08, "mean_absolute_difference_as_percent_of_the_mean_size": 9.1, "mean_absolute_difference_in_changes_between_members_as_percent_of_their_mean_size": 54.5}}}, {"quantity": "the classical barrier to capturing an electron, in eV, where the level is in the gap and the curves give one under 2.5", "methods_and_checks": ["DFT, in supercells of 120 to 224 sites, with the screened hybrid HSE06, r²SCAN with 1/ε∞ of exact exchange (DD-r²SCAN), the middle-range hybrid HISS and plain r²SCAN. Each has its own band edges and its own curves, along the line between the two charges' minima. A small v is a vacancy. These missed their lab check: half of 16 in HSE06 were 0.12 to 2.3 eV where the measured activation energy is under 0.09, so a high one doesn't show that the real capture is slow."], "members": [{"member": "(+2/+1)", "note": "HISS's rests on an extended curve."}, {"member": "(+1/0)", "note": "HSE06's, DD-r²SCAN's and HISS's rest on an extended curve.", "HSE06": 0.0, "DD-r²SCAN": 0.05, "HISS": 0.06, "r²SCAN": 0.07}]}, {"quantity": "the classical barrier to capturing a hole, in eV, where the level is in the gap and the curves give one under 2.5", "methods_and_checks": ["DFT, in supercells of 120 to 224 sites, with the screened hybrid HSE06, r²SCAN with 1/ε∞ of exact exchange (DD-r²SCAN), the middle-range hybrid HISS and plain r²SCAN. Each has its own band edges and its own curves, along the line between the two charges' minima. A small v is a vacancy. These missed their lab check: half of 16 in HSE06 were 0.12 to 2.3 eV where the measured activation energy is under 0.09, so a high one doesn't show that the real capture is slow."], "members": [{"member": "(+2/+1)", "HSE06": 0.03, "HISS": 0.08}, {"member": "(+1/0)", "note": "HSE06's, DD-r²SCAN's, HISS's and r²SCAN's rest on an extended curve."}]}]}